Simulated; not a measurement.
{"formula": "Sn4SiS6", "space_group": "Cc", "property": "band gap under pressure", "method": {"name": "r²SCAN+rVV10, from cells of slightly less and more volume with the shape and atoms relaxed, at 0 K", "program": "dft", "known_error": "In our tests of r²SCAN on nine mostly stiff crystals without moments, the gap's dE/d ln V was on average 1.0 eV from the measured one and its dE/dP 7 meV per GPa, though a soft crystal's error per GPa can be many times that."}, "notes": ["The slopes leave out spin–orbit coupling, which can change them.", "The remaining notes are on the crystal's structure and ground state.", "The gap in r²SCAN+rVV10 is typically 20 to 30% too narrow, by our tests."], "caution": "Some of these results are doubtful; see the notes after them.", "structure": {"cell": {"a": 16.271, "b": 6.845, "c": 13.468, "beta": 126.44}, "sites": [["Sn", "4a", 0, 0.0415, 0], ["Sn", "4a", 0.0293, 0.3995, 0.2979], ["Sn", "4a", 0.1812, 0.1904, 0.805], ["Sn", "4a", 0.3225, 0.3161, 0.1938], ["Si", "4a", 0.2707, 0.2071, 0.5916], ["S", "4a", 0.0298, 0.2198, 0.8472], ["S", "4a", 0.1155, 0.2639, 0.5243], ["S", "4a", 0.1439, 0.1491, 0.2154], ["S", "4a", 0.3116, 0.4455, 0.5319], ["S", "4a", 0.3057, 0.0549, 0.0352], ["S", "4a", 0.3605, 0.1771, 0.7861]], "relaxed_in": "r²SCAN+rVV10", "starting_structure": "a calculated one from the Alexandria database"}, "values": {"gap_slope_with_pressure_meV_per_GPa": -94.4, "gap_slope_with_log_volume_eV": 2.21, "least_direct_gap_slope_with_log_volume_eV": 4.17, "hydrostatic_bulk_modulus_GPa": 23.4}, "ground_state": {"method": "r²SCAN+rVV10", "program": "dft", "energy_above_hull_meV_per_atom": 105, "band_gap_eV": 1.53, "band_gap_with_spin_orbit_eV": 1.49, "magnetic_order": "none"}, "notes_on_the_results": {"notes": ["With 2% less and more volume (steps of 0.02 in ln V), and the shape and atoms relaxed, the pressure changes by +0.49 and −0.45 GPa, which is a bulk modulus of 23.4 GPa. Each 1% of volume changes a by 0.23%, b by 0.39% and c by 0.58%, and the angles too.", "The r²SCAN+rVV10 gap changes by −45 meV when squeezed and by +44 meV when stretched, so dE/d ln V is 2.21 eV and dE/dP is −94.4 meV per GPa.", "The least direct gap changes by −86 meV when squeezed and by +81 meV when stretched, so its dE/d ln V is 4.17 eV and its dE/dP is −178.2 meV per GPa.", "In this method a strain lowers the structure's energy, so it is mechanically unstable, and these results are for it with its symmetry kept."]}, "run_times": {"this_property": ["r²SCAN+rVV10 relaxation in a fixed cell, 7 runs (22 atoms, 72 k-points): from 27 s (4 steps) to 1.9 min (6 steps) on 16 vCPUs, summing to 7.5 min.", "r²SCAN+rVV10 single point with band energies, 3 runs (22 atoms, 24 k-points, bands at 52 k-points): 17 to 38 s each on 16 vCPUs, summing to 77 s.", "Together these used 2.4 vCPU-hours."]}}